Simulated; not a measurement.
{"formula": "NiSe2O5", "space_group": "C2/c", "property": "magnetic ground state among collinear orders", "method": {"name": "r²SCAN+U+rVV10 (U = 2.4 eV on Ni)", "program": "dft", "known_error": "On oxides and halides with a U in our tests, it told rightly whether a magnet has a net moment or is an antiferromagnet in 158 of 184, missed measured ordered moments by 0.3 μB on average, and gave an order to 10 of 11 that really have none. Its competing phases and elements may have used any of our builds. Put on one zero, their energies agreed within 0.13 meV per atom in nine of ten, but about one magnetic run in fifty ended in another state."}, "notes": ["The moments are spins alone, and a site's is that within a sphere whose radius is about 0.4 of its atom's shortest bond.", "In our tests on oxides of divalent Mn or Ni, the gap in r²SCAN with a U was mostly too narrow, by up to 1.8 eV."], "caution": "Some of these results are doubtful; see the notes after them.", "structure": {"cell": {"a": 12.498, "b": 4.624, "c": 7.831, "beta": 113.49}, "sites": [["Ni", "4a", 0, 0, 0], ["Se", "8f", 0.1447, 0.4667, 0.3386], ["O", "4e", 0, 0.672, 0.25], ["O", "8f", 0.1275, 0.2522, 0.1597], ["O", "8f", 0.1296, 0.2295, 0.4889]], "relaxed_in": "r²SCAN+U+rVV10 (U = 2.4 eV on Ni)", "starting_structure": "a calculated one from the Open Quantum Materials Database"}, "values": {"magnetic_order": "antiferromagnetic", "kind_of_order_is_decided_in_this_method": true, "net_moment_μB_per_formula_unit": 0.0, "site_moments_μB": {"Ni": [1.68, -1.68]}, "list_of_orders": [{"order": "the ground state's order (spins opposed in all of the Ni–Ni pairs at 3.92 Å, all at 4.62 Å, half at 6.34 Å and half at 6.66 Å)", "energy_meV_per_magnetic_atom": -3.1}, {"order": "spins opposed in all of the Ni–Ni pairs at 3.92 Å, none at 4.62 Å, none at 6.34 Å and all at 6.66 Å", "energy_meV_per_magnetic_atom": -2.7}, {"order": "spins opposed in half of the Ni–Ni pairs at 3.92 Å, none at 4.62 Å, half at 6.34 Å and all at 6.66 Å", "energy_meV_per_magnetic_atom": -1.8}, {"order": "spins opposed in all of the Ni–Ni pairs at 3.92 Å, none at 4.62 Å, all at 6.34 Å and none at 6.66 Å", "energy_meV_per_magnetic_atom": -1.8}, {"order": "parallel spins", "energy_meV_per_magnetic_atom": 0}]}, "ground_state": {"method": "r²SCAN+U+rVV10", "program": "dft", "energy_above_hull_meV_per_atom": 63}, "notes_on_the_results": {"notes": ["By their coarse meshes of k-points, the list's energies can be several meV off.", "The crystal lies 63 meV per atom above another structure of this formula, one from Alexandria in space group Pbcn.", "Spins are opposed in all of the Ni–Ni pairs at 3.92 Å and in all at 4.62 Å.", "This is the lowest state found from nine collinear starts. The list's distances and energies, per Ni, are from rougher runs with fewer k-points, on the structure relaxed from parallel spins. With the two compared states relaxed and with the full k-points, this state lies 3.1 meV per Ni below parallel spins. The list leaves out further states, from −1.1 up.", "The electrons with a U may settle in several states, and this is the lowest that a search found in this cell."]}}